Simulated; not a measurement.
{"formula": "LiCuHfSeS2", "space_group": "Cmcm", "property": "spin–orbit splittings at the band edges", "method": {"name": "r²SCAN with spin–orbit coupling", "program": "dft", "known_error": "In our tests on 11 semiconductors with no atom heavier than tellurium, r²SCAN's split-off energies were typically 5% under the measured ones (in Carrier and Wei, arXiv:cond-mat/0403409), while its gaps are usually too narrow, and its spin splittings have had only one test against measurement (Sakano et al., arXiv:1205.3005)."}, "notes": ["The bands, and so the gap, were made self-consistent with spin–orbit coupling, with no atom moved.", "The crystal has an inversion, which with time reversal keeps every level twofold, so no band's spins are split.", "Coordinates of k are in the reciprocal axes of the conventional cell.", "The remaining notes are on the crystal's structure and ground state.", "r²SCAN puts Cu's and Ag's filled d levels too high, so such a compound's gap is typically 0.6 to 1.1 eV too narrow, and can close."], "values": {"r²SCAN_gap_without_the_coupling_eV": 0.57, "r²SCAN_gap_with_the_coupling_eV": 0.57, "valence_top_at": "zone-boundary point k = (0, 1, 0)", "conduction_bottom_at": "zone-boundary point k = (0, 1, 0)", "valence_spin_splitting_meV": 0, "valence_spin_splitting_coefficient_α_eV_Å": 0, "conduction_spin_splitting_meV": 0, "conduction_spin_splitting_coefficient_α_eV_Å": 0}, "structure": {"cell": {"a": 3.653, "b": 12.549, "c": 9.929}, "sites": [["Li", "4c", 0, 0.2255, 0.25], ["Cu", "4c", 0, 0.5273, 0.25], ["Hf", "4a", 0, 0, 0], ["Se", "4c", 0, 0.9009, 0.25], ["S", "8f", 0, 0.3681, 0.566]], "relaxed_in": "r²SCAN", "starting_structure": "a calculated one from the Open Quantum Materials Database"}, "ground_state": {"method": "r²SCAN", "program": "dft", "energy_above_hull_meV_per_atom": 43, "magnetic_order": "none"}, "notes_on_the_results": {"notes": ["Without the coupling, neither edge is a threefold level that lies clear of the other bands, so no split-off energy is given."]}, "run_times": {"this_property": ["r²SCAN+SOC single point with band energies (12 atoms, 80 k-points, with a search for the band edges over many further k-points): 19 s on 16 vCPUs (Intel Xeon)."]}}